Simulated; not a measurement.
{"formula": "Ba4NpZr3O12", "space_group": "Im-3m", "property": "orbital make-up of the electronic states", "method": {"name": "r²SCAN+U (U = 1 eV on Np), with Löwdin's projections of the states", "program": "dft", "known_error": "We haven't tested it with a U on an f shell, and without a U another choice of orbitals often changes a share by 10 to 60% of itself, and typically moves a centre by 0.1 eV, or by 0.3 for an early metal's d and 0.7 for a metal's p."}, "notes": ["The DFT code projects the states on free atoms' orbitals, made orthogonal by Löwdin's method, and our own script averages over energy, so counts and shares are approximate.", "A shell's centre is the mean energy of the middle 80% of its filled states, over all its element's atoms, and its marks are the means around their 10% and 90% points. Its count includes its share of the bonds, so a formally empty shell has one too.", "What a shell has below the lowest energy that is counted, as in the 2s bands of N, O and F, is left out, so its count can be short.", "Energies are from the valence-band top, and states are counted down to −12 eV, or −17 for Ba 5p. A shell may have gaps between its marks, so its centre is a mean and needn't be a level. Weight in a distant band can pull a mark far out, and the centre too.", "The U lowers the filled states of the shell that it acts on and raises the empty ones, so these figures depend on its size.", "In reality the 5f states of Np are much changed by spin–orbit coupling and by correlation, which are left out, so their figures are only a rough guide.", "The shares of the highest filled and the lowest empty state are means over any states that are degenerate with them. Those within 0.3 eV can differ, since a flatter band nearby can outweigh that state.", "The rest of the states lies in shells that aren't named, such as most elements' outer s, or in no orbital, as between the atoms. Most metals' empty p shells aren't projected on, so their neighbours' counts and shares take in part of that weight.", "The empty d shell of Ba is projected on for the shares, and not for the counts.", "The d shells of Ba and Np are wide enough to take in part of the neighbours' states, so their weight in the filled states can be too high.", "These states are calculated without spin–orbit coupling, which would split Ba 5p.", "The remaining notes are on the crystal's structure and ground state.", "The ground state's moments on neptunium are the spins alone, without the orbital moments that spin–orbit coupling brings. The real moments on neptunium, and their order, may be quite different, or they may vanish.", "With spin–orbit coupling a gap in r²SCAN+U is usually too narrow, so it needn't be nearer the real one than the gap without.", "r²SCAN+U can choose the wrong magnetic order, or give one to a crystal that really has none."], "caution": "The crystal's structure or ground state is in some doubt; see the notes after the results.", "values": {"filled_shells": {"Ba 5p": {"electrons_per_atom": 5.9, "centre_eV": -12.55, "lower_mark_eV": -12.8, "upper_mark_eV": -12.0}, "Np 6d": {"electrons_per_atom": 1.5, "centre_eV": -4.3, "lower_mark_eV": -5.2, "upper_mark_eV": -3.2}, "Np 5f": {"electrons_per_atom": 3.8, "centre_eV": -0.9, "lower_mark_eV": -3.6, "upper_mark_eV": 0.0}, "Zr 4d": {"electrons_per_atom": 1.8, "centre_eV": -4.23, "lower_mark_eV": -5.1, "upper_mark_eV": -3.1}, "O 2p": {"electrons_per_atom": 5.0, "centre_eV": -3.28, "lower_mark_eV": -4.8, "upper_mark_eV": -2.0}}, "shares_within_0.3_eV_of_the_valence_band_top_percent": {"Np 5f": 84, "O 2p": 13, "Zr 4d": 2, "Ba 5d": 1, "the rest": 1}, "shares_within_0.3_eV_of_the_conduction_band_bottom_percent": {"Np 5f": 46, "Zr 4d": 36, "Ba 5d": 10, "Np 6d": 5, "O 2p": 1, "the rest": 1}, "shares_of_the_highest_filled_state_percent": {"Np 5f": 82, "O 2p": 16, "Zr 4d": 1, "the rest": 1}, "shares_of_the_lowest_empty_state_percent": {"Zr 4d": 70, "Ba 5d": 17, "Np 6d": 12}}, "structure": {"cell": {"a": 8.529}, "sites": [["Ba", "8c", 0.25, 0.25, 0.25], ["Np", "2a", 0, 0, 0], ["Zr", "6b", 0, 0.5, 0.5], ["O", "12d", 0.25, 0, 0.5], ["O", "12e", 0.2581, 0, 0]], "relaxed_in": "r²SCAN+U (U = 1 eV on Np)", "starting_structure": "a calculated one from the Alexandria database"}, "ground_state": {"method": "r²SCAN+U", "program": "dft", "energy_above_hull_meV_per_atom": 22, "magnetic_order": "antiferromagnetic"}, "notes_on_the_results": {"notes": ["The highest energy at which Ba 5p holds most of the states is −12.30 eV, and the next band begins 6.80 eV above that.", "The remaining notes are on the crystal's structure and ground state.", "The spins lie 7.4 Å or more apart and hardly couple, so they would be paramagnetic at all but the lowest temperatures.", "The electrons with a U may settle in several states, and this is the lowest that a search found in this cell.", "The ground state's band edges weren't searched for again with spin–orbit coupling, so its gap with that may be too wide."]}, "run_times": {"this_property": ["r²SCAN+U single point with density of states, 2 runs (40 atoms, 48 k-points, 320-point k-mesh for the density of states, spin-polarised): 3.0 to 3.9 min each on 16 vCPUs (Intel Xeon).", "Of these, the runs added for the analysis of the shells (methods run: r²SCAN+U) used 48 vCPU-minutes.", "Of these, the runs added for the analysis of the band edges (methods run: r²SCAN+U) used 62 vCPU-minutes.", "A calculation may also rest on runs that weren't added for it."]}}